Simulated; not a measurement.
{"material": "amorphous SiO₂/largely crystalline HfO₂ with an oxide layer of 75% Y and 25% La", "family": "dipole layers between amorphous silica and largely crystalline hafnia", "design": {"dopant": "Y", "codopant": "La", "share": 25}, "added_cations_1e14_per_cm2": {"La": 1.81, "Y": 5.44}, "method": "Learned potentials made this structure. NEP89 quenched the two films, and PET-MAD relaxed them, and then, with every mass set to 25 u, melted the middle of the stack at 5000 K, held it at 3200 K for 4.5 ps, cooled it to 1400 K in 9 ps and then to 100 K, and relaxed it. r²SCAN at 500 eV (PAW, Γ point, dipole correction) then relaxed it for up to 12 steps, towards 0.12 eV/Å. Atoms tagged 0 stayed where the potentials put them, and those tagged 2 moved as one body. The undoped stacks' and crystalline oxides' values were calculated beforehand in the DFT code, with the same PAW files. A threshold shift is the vacuum step of a blank, which is the same stack with a layer of HfO₂, less this stack's.", "check_against_measurements": "This method missed its check: for six elements, differences between mean shifts were 0.32 V off, where 0.25 was allowed and predicting no change gives 0.44. That supports a large change's direction, and not its size. The other quantities are unchecked. Measured with Y alone, in other stacks: −0.14 V for 0.1 nm of its oxide, and −0.22 V for 0.7 nm (Zheng et al., IEEE Transactions on Electron Devices, 2022).", "limits": "There is no silicon channel, gate metal or fixed charge, and the layer was put at the interface by hand. The potentials have no explicit long-range electrostatics. PET-MAD's energies favour large dipoles more than r²SCAN's do, so it probably exaggerates differences between layers. The slab's free faces can set its gap. The melt's height is fixed by an assumed volume for each oxide, which the added thickness mostly repeats.", "note": "This is one small glass. Its step scatters from glass to glass by 0.6 to 1.2 V, depending on the layer, so only the mean of many is a prediction. A state's shares are as the DFT code divides it among the atoms, and another division would give other shares.", "zero_of_the_shifts": "The blank only adds HfO₂ to HfO₂, which should shift nothing, yet its vacuum step lies 0.26 ± 0.05 V from that of the stack with no layer, for an unknown cause. So the zero of these shifts is unsure by about that much, and those from the blank were mostly more negative than the measured ones.", "threshold_shift_of_all_cells_V": {"mean": -0.357, "standard_error": 0.072, "cells": 128, "mean_from_the_stack_with_no_layer": -0.092}, "r2SCAN": {"vacuum_step_hafnia_less_silica_eV": -2.051, "slab_gap_eV": 3.866, "highest_filled_state_shares": {"Si": 0.04, "O": 0.96, "Hf": 0.0, "La": 0.0, "Y": 0.01}, "lowest_empty_state_shares": {"Si": 0.0, "O": 0.4, "Hf": 0.6, "La": 0.0, "Y": 0.0}, "threshold_shift_V": 0.273, "largest_force_left_eV_per_angstrom": 0.345, "dopants": {"La": {"effective_coordination_number": 4.95, "oxygen_bond_angstrom": 2.404, "share_of_its_oxygens_on_Si": 0.5, "share_of_its_oxygens_on_Hf": 0.4}, "Y": {"effective_coordination_number": 5.47, "oxygen_bond_angstrom": 2.288, "share_of_its_oxygens_on_Si": 0.68, "share_of_its_oxygens_on_Hf": 0.46}}, "Si_O_Si_bridges": 36, "oxygens_on_one_Si": 25, "O_O_bonds": 0}, "structure_from_the_learned_potentials": {"cell_angstrom": [10.5, 10.5, 29.0], "elements": "Si O O Si O O O O O O O O O O Si O O O O Si O Si O Si O O O Si O O Si O Si Si O O O O O Si O O Si Si Si Si Si O O O O O O Si Si O O O Si Si Si Si O O O O O O Si Si O O O O O Hf O O Hf Hf O O O Hf Hf O Hf O Hf O O Hf O O O O O O O O O O Hf Hf O Hf O Hf Hf Hf O O Hf O O O O O O O O Hf O O O O O O Hf O O Hf O Hf Hf O Hf O Hf Hf Hf O O O O O O La Y Y O O Y Y O O O O O La O Y O Y", "tags": "01100000110010110111111101010010011001101110101111100110110000110000011012222112121222122211122222122121112111112111221112112121122211112221212211111111111111111111", "positions_angstrom": [[5.218, 5.362, 7.862], [2.954, 7.36, 14.083], [7.776, 3.8, 9.253], [4.324, 3.213, 5.973], [1.137, 1.319, 5.789], [6.629, 0.207, 5.992], [0.399, 10.289, 7.943], [4.559, 6.758, 7.303], [5.252, 7.027, 12.58], [5.14, 2.773, 9.888], [2.836, 3.386, 5.331], [2.194, 7.564, 6.519], [0.704, 8.556, 10.079], [7.838, 1.337, 8.109], [0.935, 2.863, 9.123], [8.525, 6.202, 9.804], [4.456, 1.588, 6.102], [9.002, 9.697, 9.274], [8.052, 0.378, 13.444], [0.762, 2.551, 15.64], [5.566, 5.334, 9.45], [4.506, 9.759, 9.307], [10.07, 9.791, 12.255], [3.765, 2.056, 10.508], [0.028, 6.51, 5.371], [8.638, 2.829, 18.46], [10.154, 7.907, 7.524], [0.836, 8.878, 11.687], [5.563, 3.87, 5.097], [4.366, 4.037, 7.396], [1.68, 6.501, 13.451], [4.326, 9.26, 6.15], [7.028, 4.199, 5.799], [9.064, 4.926, 9.004], [0.807, 7.423, 12.452], [3.38, 8.829, 8.515], [7.637, 2.713, 6.007], [2.292, 5.128, 12.953], [7.147, 2.111, 20.183], [1.472, 2.885, 6.068], [3.89, 2.226, 12.143], [5.514, 8.752, 9.994], [7.078, 3.296, 18.893], [0.607, 7.782, 6.201], [4.586, 7.688, 13.839], [0.201, 0.11, 6.322], [8.46, 10.146, 12.027], [6.578, 4.13, 11.615], [5.035, 1.437, 14.396], [10.053, 1.536, 15.352], [1.969, 2.486, 14.554], [1.792, 2.91, 7.659], [9.182, 0.542, 6.01], [6.332, 3.933, 10.054], [8.831, 0.848, 9.344], [9.522, 5.233, 7.42], [8.198, 0.891, 10.898], [2.262, 2.61, 10.085], [10.381, 8.952, 8.756], [7.81, 1.194, 6.507], [5.103, 0.162, 6.543], [3.623, 8.076, 7.09], [0.028, 4.196, 9.453], [10.235, 1.724, 9.347], [5.194, 0.178, 8.151], [0.514, 9.245, 5.486], [6.644, 5.122, 7.094], [0.252, 3.848, 5.595], [9.777, 5.136, 5.833], [2.547, 10.196, 16.65], [5.966, 4.071, 14.48], [8.309, 4.967, 5.111], [0.303, 9.854, 20.27], [5.522, 8.471, 22.078], [5.523, 5.752, 21.894], [2.025, 7.006, 23.475], [2.024, 5.753, 21.894], [5.806, 2.312, 18.267], [9.199, 5.995, 19.87], [5.52, 1.751, 23.467], [7.303, 10.093, 20.147], [3.77, 0.458, 23.832], [3.59, 8.889, 16.746], [7.271, 9.589, 22.364], [0.272, 4.344, 22.381], [2.019, 3.226, 22.085], [4.181, 8.364, 18.74], [7.268, 2.898, 23.901], [9.018, 1.751, 23.47], [9.021, 3.229, 22.089], [3.601, 0.93, 16.687], [5.993, 5.32, 15.958], [3.842, 4.543, 15.97], [7.27, 8.153, 23.898], [2.015, 0.502, 21.88], [9.025, 5.757, 21.9], [9.018, 0.504, 21.881], [2.023, 8.473, 22.077], [8.762, 7.735, 19.014], [0.269, 2.898, 23.903], [5.52, 0.5, 21.88], [4.632, 9.306, 14.044], [3.771, 4.341, 22.374], [1.932, 0.673, 19.818], [0.225, 4.551, 20.212], [5.399, 5.769, 19.634], [3.773, 8.154, 23.896], [2.16, 5.964, 19.775], [9.76, 5.982, 16.115], [0.185, 3.58, 18.292], [7.308, 4.673, 20.13], [7.411, 9.477, 16.338], [5.522, 7.005, 23.476], [1.645, 10.121, 18.041], [3.84, 4.544, 20.138], [3.717, 9.835, 20.172], [7.268, 0.456, 23.837], [3.775, 5.709, 23.849], [5.514, 10.019, 18.237], [9.175, 10.264, 18.27], [1.684, 10.108, 15.303], [3.772, 9.589, 22.36], [9.578, 5.334, 18.021], [3.811, 7.084, 20.262], [7.272, 5.71, 23.854], [6.379, 4.602, 17.956], [9.022, 8.476, 22.086], [4.43, 6.346, 17.871], [8.951, 1.033, 19.814], [5.522, 3.225, 22.082], [0.28, 5.71, 23.857], [2.018, 1.751, 23.468], [1.411, 2.316, 17.174], [5.422, 0.89, 19.753], [7.429, 9.08, 18.319], [10.189, 7.908, 16.725], [0.273, 9.591, 22.362], [0.267, 0.456, 23.837], [9.024, 7.008, 23.482], [0.211, 8.544, 18.621], [7.271, 4.343, 22.379], [3.543, 1.811, 19.535], [3.769, 2.899, 23.898], [0.276, 8.154, 23.896], [6.125, 7.66, 19.138], [2.123, 9.695, 12.125], [7.728, 8.766, 11.856], [9.551, 9.939, 15.164], [3.592, 3.06, 17.636], [3.66, 3.765, 13.842], [0.396, 7.082, 20.074], [2.091, 7.528, 18.341], [2.891, 6.58, 16.335], [5.447, 10.335, 15.817], [3.852, 0.446, 10.243], [0.341, 1.933, 19.641], [0.85, 6.293, 14.862], [7.889, 5.955, 15.677], [5.091, 6.983, 15.268], [6.648, 2.318, 13.047], [1.928, 4.722, 18.158], [3.06, 0.438, 13.534], [0.016, 3.989, 16.079], [6.684, 7.216, 10.883]]}, "structure_after_r2SCAN": {"cell_angstrom": [10.5, 10.5, 29.0], "elements": "Si O O Si O O O O O O O O O O Si O O O O Si O Si O Si O O O Si O O Si O Si Si O O O O O Si O O Si Si Si Si Si O O O O O O Si Si O O O Si Si Si Si O O O O O O Si Si O O O O O Hf O O Hf Hf O O O Hf Hf O Hf O Hf O O Hf O O O O O O O O O O Hf Hf O Hf O Hf Hf Hf O O Hf O O O O O O O O Hf O O O O O O Hf O O Hf O Hf Hf O Hf O Hf Hf Hf O O O O O O La Y Y O O Y Y O O O O O La O Y O Y", "tags": "01100000110010110111111101010010011001101110101111100110110000110000011012222112121222122211122222122121112111112111221112112121122211112221212211111111111111111111", "positions_angstrom": [[5.218, 5.362, 7.862], [3.577, 7.571, 13.738], [7.821, 3.823, 9.336], [4.324, 3.213, 5.973], [1.137, 1.319, 5.789], [6.629, 0.207, 5.992], [0.399, 10.289, 7.943], [4.559, 6.758, 7.303], [5.7, 6.896, 12.318], [5.137, 2.776, 9.634], [2.836, 3.386, 5.331], [2.194, 7.564, 6.519], [0.784, 8.621, 10.034], [7.838, 1.337, 8.109], [0.949, 2.853, 9.097], [8.679, 6.227, 9.775], [4.456, 1.588, 6.102], [8.984, 9.672, 9.258], [8.305, 0.303, 13.498], [1.488, 2.776, 15.177], [5.614, 5.339, 9.441], [4.5, 9.769, 9.291], [10.231, 9.687, 12.266], [3.802, 2.097, 10.35], [0.028, 6.51, 5.371], [9.434, 3.038, 17.996], [10.154, 7.907, 7.524], [1.078, 8.945, 11.614], [5.563, 3.87, 5.097], [4.366, 4.037, 7.396], [2.375, 6.597, 13.119], [4.326, 9.26, 6.15], [7.028, 4.199, 5.799], [9.122, 4.913, 8.997], [1.295, 7.47, 12.288], [3.38, 8.829, 8.515], [7.637, 2.713, 6.007], [3.036, 5.315, 12.504], [7.914, 2.342, 19.697], [1.472, 2.885, 6.068], [3.956, 2.358, 11.926], [5.526, 8.803, 9.99], [7.872, 3.525, 18.413], [0.607, 7.782, 6.201], [5.194, 7.857, 13.457], [0.201, 0.11, 6.322], [8.631, 10.103, 12.05], [6.39, 3.951, 11.596], [5.942, 1.82, 13.864], [10.829, 1.814, 14.584], [2.894, 2.851, 14.379], [1.792, 2.91, 7.659], [9.182, 0.542, 6.01], [6.301, 3.887, 9.996], [8.861, 0.838, 9.324], [9.522, 5.233, 7.42], [8.397, 0.888, 10.951], [2.267, 2.589, 10.022], [10.381, 8.952, 8.756], [7.81, 1.194, 6.507], [5.103, 0.162, 6.543], [3.623, 8.076, 7.09], [0.056, 4.183, 9.46], [10.242, 1.728, 9.3], [5.194, 0.178, 8.151], [0.514, 9.245, 5.486], [6.644, 5.122, 7.094], [0.252, 3.848, 5.595], [9.777, 5.136, 5.833], [3.36, 10.309, 16.184], [7.029, 4.391, 14.269], [8.309, 4.967, 5.111], [1.094, 10.095, 19.799], [6.324, 8.728, 21.61], [6.325, 6.009, 21.425], [2.827, 7.264, 23.007], [2.826, 6.01, 21.425], [6.596, 2.582, 17.752], [9.992, 6.229, 19.415], [6.322, 2.008, 22.998], [8.117, 10.337, 19.696], [4.572, 0.715, 23.363], [4.357, 9.008, 16.293], [8.073, 9.846, 21.896], [1.074, 4.601, 21.913], [2.821, 3.483, 21.616], [4.977, 8.593, 18.281], [8.07, 3.156, 23.433], [9.82, 2.008, 23.001], [9.823, 3.487, 21.62], [4.43, 1.012, 16.002], [6.788, 5.709, 15.64], [4.74, 4.82, 15.437], [8.073, 8.41, 23.429], [2.817, 0.76, 21.412], [9.828, 6.014, 21.431], [9.82, 0.761, 21.412], [2.826, 8.73, 21.609], [9.578, 7.966, 18.566], [1.071, 3.155, 23.434], [6.322, 0.757, 21.411], [5.24, 9.495, 13.455], [4.573, 4.598, 21.905], [2.728, 0.935, 19.342], [1.047, 4.798, 19.755], [6.191, 5.978, 19.186], [4.575, 8.412, 23.428], [2.957, 6.14, 19.303], [10.52, 6.2, 15.725], [0.975, 3.781, 17.848], [8.113, 4.891, 19.703], [8.19, 9.575, 15.948], [6.324, 7.262, 23.008], [2.525, 10.305, 17.622], [4.624, 4.792, 19.735], [4.525, 10.102, 19.72], [8.07, 0.714, 23.368], [4.577, 5.967, 23.38], [6.297, 10.255, 17.767], [9.974, 10.499, 17.768], [2.353, 10.271, 14.946], [4.574, 9.847, 21.892], [10.364, 5.543, 17.597], [4.597, 7.309, 19.786], [8.074, 5.967, 23.386], [7.267, 4.884, 17.532], [9.824, 8.733, 21.618], [5.276, 6.554, 17.41], [9.737, 1.263, 19.332], [6.324, 3.482, 21.614], [1.082, 5.968, 23.388], [2.82, 2.008, 23.0], [2.033, 2.394, 16.736], [6.178, 1.156, 19.224], [8.2, 9.285, 17.911], [11.038, 8.108, 16.301], [1.075, 9.848, 21.894], [1.069, 0.714, 23.369], [9.826, 7.265, 23.014], [1.043, 8.748, 18.2], [8.073, 4.601, 21.91], [4.299, 2.04, 18.856], [4.571, 3.156, 23.429], [1.078, 8.411, 23.427], [6.917, 7.878, 18.72], [2.258, 9.911, 12.029], [7.837, 8.784, 11.809], [10.321, 10.132, 14.93], [4.285, 3.116, 16.778], [4.658, 4.047, 13.219], [1.197, 7.303, 19.635], [2.889, 7.702, 17.907], [3.635, 6.72, 15.939], [6.378, 10.497, 15.059], [3.874, 0.468, 10.221], [1.121, 2.171, 19.235], [1.685, 6.287, 14.575], [8.671, 6.409, 15.301], [5.85, 7.35, 14.878], [7.834, 2.696, 13.039], [2.739, 4.899, 17.634], [3.594, 0.609, 13.163], [0.662, 4.135, 15.692], [6.916, 7.336, 10.602]]}, "run_times": ["melt and quench of 2 cells with the learned potential PET-MAD, 64 runs (164 atoms): 2,254 to 5,238 s each on 4 vCPUs (AMD EPYC, Intel Xeon).", "r²SCAN relaxation, 128 runs (164 atoms): 128 to 759 s each on 16 vCPUs (AMD EPYC, Intel Xeon).", "HSE06 single point, 4 runs (164 atoms): 476 to 512 s each on 16 vCPUs (AMD EPYC)."]}